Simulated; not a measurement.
{"formula": "SrBiO2Br", "space_group": "Cmcm", "property": "point defect", "of": {"defect": "N on O's site"}, "method": {"name": "r²SCAN supercell at one k-point, searched from several starting structures in PBEsol, relaxed in VASP, given its energies by single points in our DFT code, corrected for its size, and set against HSE06's band edges", "program": "VASP 6.6.1 for the supercells' structures, with our DFT code for their energies, our DFT code for the band edges and the permittivity, and pydefect 0.10.1 for the correction", "known_error": "Twenty-four acceptors' levels were 0.26 eV from measured ones on average, and mostly too deep; formation energies were 0.5 eV off for Schottky and Frenkel pairs, nearly all in halides, and a like calculation of neutral oxygen vacancies was 0.8 eV off. All those tests but the oxygen vacancies' had VASP's energies for the supercells, and not our DFT code's. The cells weren't relaxed again in our DFT code, which would usually change the energies only slightly. A capture's relaxation and emission peak are more sensitive to that."}, "notes": ["Charges from +3 to −1 were calculated, in a supercell of 60 atoms whose images lie 11.3 Å apart. There, at one mean-value k-point, away from Γ, VASP relaxed 17 defect structures with PBEsol, and then, with r²SCAN, the best at each charge that the defect held. A relaxation stops, often at its first step in the second functional, once it is predicted to gain under 4 meV more in the first or 8 meV in the second, and that gain is counted. One that runs out of steps may have up to 50 meV left. The size correction (after Kumagai and Oba) uses a static permittivity of 9.1 to 16.6 by axis.", "Br₂, N₂ and O₂ are taken as no richer than at 1000 K and 1 bar, and all else is at 0 K.", "The remaining notes are on the crystal's structure and ground state.", "With spin–orbit coupling a gap in r²SCAN is usually too narrow, so it needn't be nearer the real one than the gap without."], "caution": "Some of these results are doubtful; see the notes after them.", "values": {"host_band_gap_eV": 4.25, "stable_charges": null, "transition_levels": [{"charges": "+3/+2", "above_valence_band_eV": null, "below_conduction_band_eV": null}, {"charges": "+2/+1", "above_valence_band_eV": null, "below_conduction_band_eV": null}, {"charges": "+1/0", "above_valence_band_eV": null, "below_conduction_band_eV": null}, {"charges": "0/-1", "above_valence_band_eV": null, "below_conduction_band_eV": null}], "formation_energy_with_fermi_level_at_valence_band_top_eV": {"+3": null, "+2": null, "+1": null, "0": 3.67, "-1": 5.18}, "formation_energy_with_fermi_level_in_mid_gap_eV": 3.05, "growth_for_these_energies": {"favours_the_defect": "most", "chemical_potentials_from_elements_at_0_K_eV": {"N": -1.03, "O": -2.55}, "in_equilibrium_with": ["elemental Bi", "N₂ gas at 1000 K and 1 bar", "solid Sr₃BiO₃Br₃ (structure by analogy)"]}, "unpaired_electrons": {"+3": null, "+2": null, "+1": 0, "0": 1, "-1": 0}, "capture_of_a_carrier": {"charge_before": 0, "captures": "electron", "zero_phonon_line_eV": 2.74, "relaxation_energy_eV": null, "mean_phonon_energy_meV": null, "huang_rhys_factor": null, "classical_barrier_to_nonradiative_capture_eV": null, "emission_peak_if_radiative_eV": null, "emission_width_at_300_K_eV": null}}, "structure": {"cell": {"a": 5.8, "b": 12.925, "c": 5.674}, "sites": [["Sr", "4c", 0, 0.1029, 0.25], ["Bi", "4c", 0, 0.4217, 0.25], ["O", "8e", 0.268, 0, 0], ["Br", "4c", 0, 0.7555, 0.25]], "relaxed_in": "r²SCAN", "starting_structure": "a measured one from the Crystallography Open Database"}, "ground_state": {"method": "r²SCAN", "program": "our DFT code", "energy_above_hull_meV_per_atom": 0, "magnetic_order": "none"}, "notes_on_the_results": {"notes": ["Aligned by the mean electrostatic potential, HSE06's valence-band top lies 0.45 eV below r²SCAN's, and its conduction-band bottom 0.17 eV above r²SCAN's, whose gap is 3.63 eV with the supercell's settings. These values leave out spin–orbit coupling, which narrows the ground state's gap by 0.23 eV. Unless it is said below, a deep level stays put while those edges move, so its depth changes by that edge's shift.", "The formation energies and levels are from single points in our DFT code with r²SCAN, at the same k-point, on the structures that VASP relaxed: the perfect cell's and the defect's at charges of +3, +2, +1, 0 and −1. The elements' energies are our DFT code's too, as the chemical potentials are. The structures, the spins, the orbitals that decide which states count and the relaxation that follows a capture are VASP's. So are r²SCAN's own gap and band edges above, and the energy by which the perfect crystal traps a carrier, which therefore compares only roughly with the energies here.", "At a charge of −1, it has 2 Bi at 2.14 Å and 2 Sr at 2.48 Å, where O had 2 Bi at 2.20 Å and 2 Sr at 2.49 Å. At a charge of 0, with one unpaired electron and 78% of the atoms' spin on one N, it has 2 Bi at 2.22 Å and 2 Sr at 2.57 Å, where O had 2 Bi at 2.20 Å and 2 Sr at 2.49 Å. At a charge of +2, with one unpaired electron and 90% of the atoms' spin on one N and one O, it has 1 O at 1.33 Å and 2 Bi at 2.26 Å, where O had 2 Bi at 2.20 Å and 2 Sr at 2.49 Å (of which 2 Sr are now 3.79 Å away), and lies 1.5 Å off the site. At a charge of +3, with two unpaired electrons and 82% of the atoms' spin on one N and one O, it has 1 O at 1.24 Å, where O had 2 Bi at 2.20 Å and 2 Sr at 2.49 Å (of which 2 Sr are now 3.89 Å away and 2 Bi are now 2.43 Å away), and lies 1.6 Å off the site.", "At a charge of +1 it or the atoms near it can rearrange, but the best such structure that was found misses being stable by 0.39 eV where it comes nearest: it has 1 O at 1.59 Å and 2 Bi at 2.18 Å, where O had 2 Bi at 2.20 Å and 2 Sr at 2.49 Å (of which 2 Sr are now 3.01 to 3.04 Å away), and lies 0.8 Å off the site.", "At a charge of 0 the defect can capture an electron from the conduction-band bottom, which frees 2.74 eV. The energy that the atoms then give to phonons is too sensitive to the small forces that were left on the initial structure, so it isn't given, and nor is what follows from it. Any error in HSE06's gap passes into these energies. The electron is taken from its band's edge, though by this method it first traps itself in this crystal, by 0.17 eV, which would lower the zero-phonon line by as much.", "The closed shell at a charge of +1 came out unstable beside a stable open one, from whose structure it wasn't started. So a lower form or spin of it may have been missed, and its energy and levels aren't settled.", "These numbers aren't settled, and are only for information. With the Fermi level at the valence-band top, the formation energy came out at 2.92 eV at a charge of +1.", "By this method, the last hole at a charge of +3 is bound hardly more deeply, if at all, than one that traps itself in the perfect crystal, which gains perhaps 0.29 eV with its self-interaction avoided. So it may belong or pass to the host, and that charge may not be stable. Each charge's spin was chosen at a k-point that splits degenerate levels, and in PBEsol unless another came close there, so a higher one may be the true one. Only the nearest neighbours are listed, so longer bonds may be left out. In such a compound of Bi, HSE06's gap may be too wide as well as too narrow, and the levels' depths err with it. The edges' error also passes into the formation energies of charged states, and of those with a shallow or localised carrier.", "With two or more holes, this defect may have a lower structure than the search found, since the atoms around it can then bond or move in more ways than were tried. So the values that this is likeliest to change aren't given, and the others are for the structures that were found.", "The remaining notes are on the crystal's structure and ground state.", "Without spin–orbit coupling, a wide gap in r²SCAN of an oxide of Bi is typically within about 10% of the measured edge of absorption."]}, "run_times": {"this_property": ["Our DFT code, r²SCAN single point, 7 runs: from 7 s (10 atoms, 48 k-points) to 69 s (60 atoms, 1 k-point, spin-polarised) on 4 vCPUs, summing to 5.4 min.", "Our DFT code, HSE06 single point with band energies (10 atoms, 36 k-points, bands at 2 k-points): 43 s on 16 vCPUs (Intel Xeon).", "Our DFT code, r²SCAN single point with band energies (10 atoms, 90 k-points, bands at 4 k-points): 9 s on 4 vCPUs (Intel Xeon).", "Our DFT code, r²SCAN DFPT Γ-point phonons, permittivity and Born charges with their ground state (10 atoms, 48 k-points, further k-points of its own for the field's response): 22 s on 16 vCPUs (AMD EPYC).", "pydefect, finite-size charge corrections, 20 runs: 1 to 3 s each on 4 vCPUs, summing to 40 s.", "Its runs, timed or not, include those on the perfect crystal, and any on an element, but not those behind its hull of competing phases."]}}